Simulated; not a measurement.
{"formula": "Hf3SiO8", "space_group": "I-42m", "property": "refractive index and optical absorption", "method": {"name": "r²SCAN by independent particles, moved to HSE06's gap, without excitons, local fields, phonons or spin–orbit coupling", "program": "dft", "known_error": "In our tests on 54 crystals with direct gaps over 1.2 eV, it missed the refractive index measured below the gap by 3% on average, while Abbe numbers were about a quarter too high, and absorption near the edge was often only half the measured."}, "notes": ["The onsets share the error of HSE06's gap. In our tests on 19 crystals other than halides to which it gave over 6 eV, HSE06 missed the measured gap, mostly an edge of absorption, by 0.65 eV on average, and was usually too narrow.", "Coordinates of k are in the reciprocal axes of the conventional cell.", "The remaining notes are on the crystal's structure and ground state.", "The gap in r²SCAN is typically 20 to 30% too narrow, by our tests."], "values": {"refractive_index_at_long_wavelengths": 2.01, "electronic_permittivity": 4.05, "refractive_index_at_589_nm": 2.04, "refractive_index_at_589_nm_by_polarisation": {"across c": 2.06, "along c": 2.0}, "birefringence_at_long_wavelengths": 0.051, "birefringence_at_589_nm": 0.055, "abbe_number": 55, "onset_of_direct_absorption_at_1_per_μm_eV": 6.58, "onset_above_band_gap_eV": 0.27, "onset_of_direct_absorption_at_10_per_μm_eV": 6.79, "direct_absorption_at_589_nm_per_μm": 0, "efficiency_of_an_ideal_solar_cell_0.5_μm_thick_by_direct_absorption_percent": 0.0}, "structure": {"cell": {"a": 4.934, "c": 10.405}, "sites": [["Hf", "2a", 0, 0, 0], ["Hf", "4d", 0, 0.5, 0.25], ["Si", "2b", 0, 0, 0.5], ["O", "8i", 0.19, 0.19, 0.1614], ["O", "8i", 0.2026, 0.2026, 0.4162]], "relaxed_in": "r²SCAN", "starting_structure": "an ordered model of a disordered alloy, made by putting other elements into a structure from the Materials Project or the Crystallography Open Database and relaxing it with the learned potential PET-OMat"}, "ground_state": {"method": "r²SCAN", "program": "dft", "energy_above_hull_meV_per_atom": 58, "magnetic_order": "none"}, "notes_on_the_results": {"notes": ["Every transition is moved up by 1.24 eV, which makes the least direct gap 6.57 eV, as in HSE06. The band gap in HSE06 is 6.32 eV, and without phonons nothing is absorbed between the two.", "The transition across r²SCAN's least direct gap, at the zone-boundary point k = (0, 0, 1), is weak: its Kane energy 2|p|²/m is 0.25 eV, as a mean over polarisations (0.38 across c and 0.00 along c). That is summed over the 2 transitions within about 0.03 eV of the lowest. The first transition at that point whose mean Kane energy is 1 eV or more lies 1.05 eV higher.", "Up to 14 eV, the mean ε₂, smoothed, has peaks of 7.3 at 10.0 eV and 6.6 at 11.6 eV."]}, "run_times": {"this_property": ["HSE06 single point with band energies (12 atoms, 75 k-points, bands at 6 k-points): 65 s on 16 vCPUs (AMD EPYC).", "r²SCAN single point with independent-particle optics, 2 runs (12 atoms, 128 k-points): 11 s (1 k-point for the optics, 36 empty bands) and 89 s (46 empty bands) on 4 vCPUs (AMD EPYC).", "Together these used 24 vCPU-minutes."]}}